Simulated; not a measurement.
{"step": "TiCl2* → TiCl* + Cl*", "face": "C54-TiSi₂(111)", "about": "Part of a network of reactions for the thermal atomic layer deposition of TiSi2 on itself. The slab was cut from the crystal at rev-vdW-DF2's lattice (a = 4.805, b = 8.267, c = 8.541 Å), and is 6.9 Å thick, with its lowest 42% of atoms held and Si outermost. In rev-vdW-DF2 it had the lowest surface energy of 26 endings of 9 low-index faces that aren't polar, each in its smallest cell, at chemical potentials midway between those of the film's equilibria with its two neighbouring solids. In rev-vdW-DF2's tests of this slab with Cl, CO and an adatom, a finer k-mesh than the energies' moved an energy of adsorption by up to 0.01 eV (1.1%), a wider cell (where the site was the same) by 0.006 eV (0.5%), and more held layers by 0.04 eV (3.5%), where the percentages are of those energies' mean size. The film is taken to be this form of the crystal, though it may grow in another, or be amorphous.", "method": "Plane-wave PAW DFT in our DFT code. rev-vdW-DF2 made the structures and vibrations, from starts that learned potentials proposed, and r²SCAN+rVV10, optB88-vdW and RPBE are single points on those structures. optB88-vdW is close kin to rev-vdW-DF2, so their agreement shows little, and RPBE has no dispersion, so it binds large fragments too weakly. A star marks what is adsorbed. Each fragment is alone in its cell on a clean face, where a film that grows is crowded and rough. Energies are electronic, with no zero-point energy unless they say so. The slab is Ti24Si48, with its lowest 30 atoms held, in a cell of 1.36 nm² by 22.5 Å, with a dipole correction. Its k-mesh is 2×2 shifted for structures and 3×3 for energies, which are extrapolated from a Gaussian smearing of 0.2 eV. Each energy had a search for lower electronic states. rev-vdW-DF2's also tested for a magnet, and the other methods have spin only where it found one. Wavenumbers are with the slab held still, so by the reduced mass the stretch of a bond to one of its atoms is too low, by up to about half where that atom is much the lighter. Reactants and products are each at their lowest found, and apart, from runs that aren't among those timed here. Atoms count as bonded within 1.22 times the sum of their covalent radii plus 0.1 Å, and hollows of different stacking aren't told apart.", "search": "The learned potential PET-MAD began 18 scans and 40 guesses with the bonds half made, and refined the lowest, which it also tried at 24 other places. Another learned potential climbed from 32 copies of the lowest tops. DFT tried 3 of the lowest paths, and a lower one may exist. Moves between sites and conformers are taken to be faster than the step. One calculator jumped between all these structures, which is the likely cause of any warning on its trajectory's energy.", "known_errors": ["Against 15 barriers of small molecules on Ru, Rh, Ir and NiAl, derived from measurements (three are those of functionals that match molecular beams, one of them RPBE), the mean absolute error was 0.41 eV (46% of the mean size) in rev-vdW-DF2, 0.50 (55%) in r²SCAN+rVV10, 0.35 (39%) in optB88-vdW and 0.16 (18%) in RPBE. On average rev-vdW-DF2 put the 7 from the gas 0.56 eV (77%) too low, the 5 splittings on the surface 0.29 eV (31%) too low and the 3 recombinations 0.28 eV (22%) too high. In rev-vdW-DF2, 29 differences between them of over 0.2 eV (0.87 on average) were 58% off, and 86% had the right sign. So rev-vdW-DF2 missed our pass mark (0.2 eV and 25%, with differences under 50% off and 85% right in sign). RPBE met it. Trends between faces are barely tested. No measured case had a halogen, a precursor or a large ligand, or was on Mo or a silicide.", "In all 26 whole reactions that were checked against tabulated enthalpies (of metal halides, carbonyls and RuO₄), all four methods put the way from the gaseous precursor to the film too far uphill, by a mean 1.6 to 1.9 eV a molecule (47% to 57% of the mean size). Their spread doesn't show this error, and how it's shared among the steps is unknown.", "A random 162 steps were searched again on PET-MAD alone, about three times as hard and from another seed. In rev-vdW-DF2 its top was over 0.1 eV lower (about 14% of a typical barrier) in 24, and that much higher in 11. Only 10 of the lower ones were converged saddles that lead to the products, and those were at most 0.5 eV lower.", "As a test of the program alone, VASP made r²SCAN+rVV10 single points on the same structures for 1099 steps of smaller fragments without spin. Its barriers differed from our DFT code's by a mean 0.004 eV (0.6% of their mean size), and by at most 0.03."], "outcome": "The top is a saddle that was converged on DFT's forces, with a negative curvature along its mode. DFT relaxations from its two sides gave the structures before and after it. Those could stop at 0.05 eV/Å, so either may be a shelf and no true minimum.", "top_above_the_reactants_eV": {"rev-vdW-DF2": 0.42, "r²SCAN+rVV10": 0.49, "optB88-vdW": 0.43, "RPBE": 0.38, "range": "0.11 eV, 26% of their mean size (0.07 eV without RPBE)"}, "reaction_energy_eV": {"rev-vdW-DF2": 0.16, "r²SCAN+rVV10": 0.17, "optB88-vdW": 0.18, "RPBE": 0.03, "range": "0.15 eV, 111% of their mean size (0.02 eV without RPBE)", "signs": "too near zero to tell"}, "rates": {"about": "By transition-state theory, at kT/h over the highest in free energy of the top and the two sides, with no tunnelling, diffusion or count of equivalent paths. Where two fragments meet, a constant is per site, and is to be multiplied by both coverages. The adsorbate's atoms vibrate harmonically on a rigid slab, with imaginary modes and those under 50 cm⁻¹ raised to that, which understates the entropy of what is loosely bound.", "°C": [200, 300, 400], "forward": {"rev-vdW-DF2_zero_point_change_to_the_top_eV": -0.01, "rev-vdW-DF2_prefactor_over_the_top_at_300_°C_per_s": "2.5e+12", "log10_rate_constant_per_s": {"rev-vdW-DF2": [8.0, 8.8, 9.3], "r²SCAN+rVV10": [7.2, 8.1, 8.8], "optB88-vdW": [7.9, 8.7, 9.3], "RPBE": [8.5, 9.1, 9.6], "range": [1.3, 1.0, 0.8], "range_without_RPBE": [0.8, 0.7, 0.5]}}, "backward": {"rev-vdW-DF2_zero_point_change_to_the_top_eV": -0.01, "rev-vdW-DF2_prefactor_over_the_top_at_300_°C_per_s": "3.0e+12", "log10_rate_constant_per_s": {"rev-vdW-DF2": [9.8, 10.3, 10.6], "r²SCAN+rVV10": [9.1, 9.7, 10.1], "optB88-vdW": [10.0, 10.4, 10.7], "RPBE": [8.9, 9.5, 10.0], "range": [1.1, 0.9, 0.7], "range_without_RPBE": [0.9, 0.7, 0.6]}}}, "in_rev-vdW-DF2": {"apart": {"TiCl2*": "Ti to 4 Si and 2 Ti; Cl to 1 Ti", "TiCl*": "Ti to 4 Si and 2 Ti", "Cl*": "Cl to 1 Si and 1 Ti"}, "along_the_path": {"before": {"eV_against_the_top_on_the_structures_mesh": -0.43, "parting_Ti1–Cl2_Å": 2.39, "bonded": "Ti to 4 Si and 2 Ti; Cl to 1 Ti"}, "top": {"eV_against_the_top_on_the_structures_mesh": 0.0, "parting_Ti1–Cl2_Å": 3.36, "bonded": "Ti to 4 Si and 2 Ti; Cl to 1 Si and 1 Ti"}, "after": {"eV_against_the_top_on_the_structures_mesh": -0.25, "parting_Ti1–Cl2_Å": 4.21, "bonded": "Ti to 4 Si and 2 Ti; Cl to 1 Si and 1 Ti"}}, "at_the_top": {"bonds_to_the_slab_Å": {"Ti1–Si(s)": [2.58, 2.61, 2.73, 2.85], "Ti1–Ti(s)": [2.71, 3.39], "Cl2–Ti(s)": [2.52], "Cl2–Si(s)": [2.71]}, "own_bonds_Å": {"Ti1–Cl3": 2.22}, "bader_charge_e": 0.13, "bader_charges_e": {"Ti1": 1.31, "Cl2": -0.61, "Cl3": -0.57}, "work_function_eV": {"clean": 4.68, "with_it": 5.21}, "d_band_centre_of_the_bonded_atoms_when_clean_eV": 1.1, "largest_move_of_a_slab_atom_Å": 0.19, "wavenumbers_cm-1": "109i 46 57 75 142 159 178 206 428", "structure_Å": "Ti1 0.00 0.00 0.76; Cl2 -3.04 -1.15 1.61; Cl3 0.34 0.13 2.95; Ti(s) -0.14 0.01 -1.95; Ti(s) 2.82 -0.68 -1.00; Si(s) -1.06 -2.20 -0.71; Si(s) 1.64 1.56 -0.48; Si(s) 1.22 -2.35 0.07; Si(s) -1.93 1.61 0.03; Ti(s) -3.05 -0.67 -0.86; Si(s) -4.78 -2.38 -0.05"}}, "run_times": ["a search for a fragment's poses with the learned potential PET-MAD (75 atoms): 422 s on 16 vCPUs (AMD EPYC).", "a search for a step's saddles with the learned potential PET-MAD (75 atoms): 429 s on 16 vCPUs (AMD EPYC).", "rev-vdW-DF2 search for a saddle and its ends in our DFT code, with the learned potential PET-MAD choosing the steps, 2 runs (75 atoms): 502 to 886 s each on 16 vCPUs (AMD EPYC).", "rev-vdW-DF2 relaxation of a slab in our DFT code (72 atoms): 25 s on 16 vCPUs (AMD EPYC).", "rev-vdW-DF2 single point on a slab in our DFT code, with a search for lower electronic states, 3 runs (72 to 75 atoms): 15 to 236 s each on 16 vCPUs (AMD EPYC).", "r²SCAN+rVV10 single point on a slab in our DFT code, with a search for lower electronic states, 2 runs (72 to 75 atoms): 68 to 127 s each on 16 vCPUs (AMD EPYC).", "optB88-vdW single point on a slab in our DFT code, with a search for lower electronic states, 2 runs (72 to 75 atoms): 23 to 49 s each on 16 vCPUs (AMD EPYC).", "RPBE single point on a slab in our DFT code, with a search for lower electronic states, 2 runs (72 to 75 atoms): 31 to 34 s each on 16 vCPUs (AMD EPYC).", "searches for saddles and their ends with a learned potential, and not DFT (75 atoms): 8 s on one shared H100.", "rev-vdW-DF2 force constants of an adsorbate by finite differences in our DFT code (75 atoms): 258 s on 16 vCPUs (AMD EPYC)."]}